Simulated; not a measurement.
{"material": "amorphous Sn₅₀Zn₃₄Al₁₆ oxide", "family": "amorphous oxide semiconductors", "design": {"base": "Sn", "second": "Al", "second_percent": 16, "third": "Zn", "third_percent": 34, "fourth": null, "fourth_percent": 0}, "nominal_atomic_percent": {"Al": 6.2, "O": 61.24, "Sn": 19.38, "Zn": 13.18}, "method": "One cell of this glass, which learned potentials quenched from the melt and DFT then relaxed. One cell's values scatter about the glass's. Springs kept the hot anions from pairing. So fast a quench leaves more disorder than a real glass has, and the composition may really crystallise or unmix. VASP then calculated the cells in r²SCAN+rVV10 at one k-point, without spin. A cell counts as relaxed if no force is over 0.15 eV/Å. A learned potential proposes how the ions follow a strain or a field, and directions in which it slides are pinned. That can leave one cell's modulus a fifth too high. The moduli are Voigt's averages, an upper bound. Neighbours are counted within 1.32 times the cation's usual distance to its three nearest anions, and their means are over the cations. The mean bond length averages each kind of bond's median. The formation energy is from the elements' crystals and molecules, whose runs had their own cutoff and k-meshes, with no correction. The electrons' responses are plain r²SCAN's. ε∞ is from our DFT code, by perturbation theory on a 3×3×3 mesh, with the cells as VASP had relaxed them. The ions' part of κ is VASP's, with Born charges from a finite field at one k-point. The spectrum is VASP's, of independent electrons on a 3×3×3 mesh, with the empty bands raised by HSE06's shift. Tauc's line is fitted where α is 30,000 to 200,000 per cm, and no gap is given where it ends well below the cells' lowest transitions. The index is at 633 nm, from our DFT code's ε∞, with that spectrum's dispersion.", "check_against_measurements": {"summary": "Against measurements on dense films and bulk glasses of oxides and oxynitrides, this method's mean error, and its root-mean-square error in a change, were: density 1% low and 5% (45 cases); Young's modulus 18% low and 21% (29 cases); index 1% high and 3% (34 cases); dielectric constant κ 3% low and 37% (76 cases); Tauc gap 13% low and 23% (31 cases, and 1 with no value). Over amorphous materials of all sorts, they were 1% high and 2% for 50 bond lengths, and 1% high and 13% for 53 coordination numbers. No formation energy or thermal conductivity was compared. Those cases had ε∞ from VASP's finite field at one k-point, so the index and κ with our DFT code's ε∞ haven't been compared with measurements.", "properties": {"density": {"bar": "met", "least_change_taken_as_resolved": "12%"}, "Young's modulus": {"bar": "missed, with an error in a change of 21% (23% among films), against a bar of 11% and 64% for predicting no change", "least_change_taken_as_resolved": "26%"}, "refractive index": {"bar": "missed, with an error in a change of 4.1% among films, against a bar of 3.5% and 19% for predicting no change", "least_change_taken_as_resolved": "7%"}, "dielectric constant κ": {"bar": "missed, with an error in a change of 37% (45% among films), against a bar of 15% and 90% for predicting no change", "least_change_taken_as_resolved": "57%"}, "mean bond length": {"bar": "missed, with an error in a change of 2.7% among films, against a bar of 2% and 22% for predicting no change", "least_change_taken_as_resolved": "4%"}, "mean coordination number": {"bar": "missed, with an error in a change of 13% (15% among films), against a bar of 10% and 69% for predicting no change", "least_change_taken_as_resolved": "17%"}}}, "atoms_in_the_cell": {"Al": 6, "O": 60, "Sn": 19, "Zn": 13}, "density_g_per_cm3": 5.881, "youngs_modulus_gpa": 122.801, "mean_coordination": 5.132, "mean_bond_length_angstrom": 2.009, "formation_energy_ev_per_atom": -1.912, "static_dielectric_constant": 12.796, "refractive_index": 2.054, "bulk_modulus_gpa": 113.483, "shear_modulus_gpa": 46.528, "electronic_dielectric_constant": 4.031, "hse06_gap_between_levels_at_gamma_ev": 2.236, "failures": [], "structure_from_the_learned_potential": {"cubic_cell_side_angstrom": 10.624, "positions_angstrom": {"Al": [[8.354, 2.908, 6.813], [4.115, 5.072, 9.985], [1.141, 9.379, 2.939], [10.012, 8.036, 7.406], [10.246, 5.26, 5.756], [8.923, 8.107, 4.884]], "O": [[2.94, 9.73, 2.587], [5.165, 3.334, 1.736], [2.68, 4.942, 0.417], [9.023, 7.067, 3.29], [0.456, 4.858, 9.174], [0.045, 0.84, 7.685], [1.993, 10.209, 9.422], [3.809, 3.706, 6.087], [3.351, 4.179, 3.355], [1.056, 2.43, 5.964], [4.787, 10.478, 10.464], [8.922, 6.974, 8.459], [6.706, 10.161, 6.368], [3.064, 6.941, 5.361], [3.412, 6.731, 2.569], [1.214, 8.688, 4.593], [3.474, 6.042, 8.65], [7.108, 10.279, 8.95], [1.159, 7.99, 7.608], [4.925, 9.027, 4.845], [7.449, 7.437, 5.664], [10.602, 5.331, 1.2], [4.071, 1.12, 7.682], [9.753, 2.884, 2.81], [1.825, 2.227, 3.457], [3.193, 8.14, 0.245], [8.87, 1.423, 5.894], [4.534, 1.357, 4.232], [5.377, 5.619, 0.512], [6.795, 3.619, 6.428], [7.635, 4.478, 2.019], [8.729, 4.855, 4.726], [5.504, 6.256, 6.636], [1.364, 5.045, 6.484], [9.973, 6.989, 5.906], [0.085, 2.215, 0.193], [7.02, 1.782, 4.065], [0.931, 7.701, 2.364], [7.884, 9.499, 0.742], [0.822, 10.2, 1.246], [6.081, 7.864, 8.704], [0.121, 0.178, 3.581], [0.58, 5.076, 4.112], [8.159, 6.998, 0.437], [5.095, 3.714, 9.436], [2.675, 1.581, 1.092], [9.493, 9.339, 8.787], [6.004, 7.178, 2.706], [8.282, 4.294, 9.884], [9.513, 9.401, 6.194], [4.03, 8.836, 7.463], [5.81, 4.729, 4.176], [7.991, 9.334, 3.837], [5.769, 9.932, 2.438], [2.0, 10.584, 6.182], [7.392, 1.992, 0.657], [9.539, 4.155, 6.969], [8.188, 1.997, 8.325], [2.191, 2.816, 8.667], [0.508, 7.356, 10.161]], "Sn": [[6.601, 3.889, 0.278], [2.075, 0.931, 7.973], [4.926, 5.301, 2.518], [6.99, 5.45, 5.572], [2.083, 3.747, 4.903], [1.807, 6.706, 0.942], [0.495, 1.586, 2.058], [9.462, 4.987, 2.82], [9.575, 5.847, 10.069], [7.726, 8.127, 2.184], [0.122, 0.665, 5.56], [2.437, 8.638, 6.189], [3.716, 2.254, 2.666], [7.78, 8.409, 9.599], [2.95, 10.238, 0.553], [5.829, 8.253, 6.629], [6.323, 10.596, 4.333], [4.448, 8.457, 2.973], [8.516, 0.158, 7.547]], "Zn": [[4.234, 3.006, 7.876], [1.42, 3.552, 10.376], [4.16, 7.889, 9.212], [8.985, 2.393, 10.02], [5.286, 0.057, 8.569], [0.607, 3.503, 7.661], [1.61, 6.788, 4.028], [5.526, 2.909, 5.02], [6.471, 0.252, 0.71], [3.722, 5.605, 6.604], [7.848, 2.513, 2.587], [1.533, 6.206, 8.281], [0.341, 9.335, 10.067]]}}, "structure_relaxed_by_dft": {"cubic_cell_side_angstrom": 10.608, "positions_angstrom": {"Al": [[8.339, 2.906, 6.803], [4.107, 5.067, 9.968], [1.123, 9.365, 2.932], [10.007, 8.025, 7.386], [10.23, 5.251, 5.747], [8.909, 8.098, 4.878]], "O": [[2.92, 9.725, 2.588], [5.169, 3.326, 1.741], [2.687, 4.927, 0.426], [9.013, 7.051, 3.293], [0.469, 4.836, 9.168], [0.058, 0.833, 7.677], [2.005, 10.198, 9.398], [3.797, 3.696, 6.066], [3.34, 4.17, 3.336], [1.035, 2.434, 5.937], [4.783, 10.416, 10.429], [8.915, 6.958, 8.438], [6.693, 10.143, 6.364], [3.067, 6.936, 5.342], [3.399, 6.716, 2.572], [1.2, 8.688, 4.591], [3.467, 6.045, 8.645], [7.112, 10.259, 8.94], [1.17, 7.995, 7.587], [4.903, 9.003, 4.843], [7.44, 7.428, 5.666], [10.587, 5.32, 1.205], [4.09, 1.122, 7.653], [9.716, 2.874, 2.796], [1.813, 2.217, 3.424], [3.181, 8.129, 0.265], [8.861, 1.423, 5.889], [4.5, 1.346, 4.23], [5.363, 5.618, 0.513], [6.772, 3.608, 6.435], [7.611, 4.486, 2.018], [8.709, 4.842, 4.725], [5.489, 6.238, 6.644], [1.368, 5.044, 6.467], [9.962, 6.979, 5.893], [0.089, 2.205, 0.196], [7.003, 1.779, 4.081], [0.914, 7.69, 2.358], [7.863, 9.477, 0.75], [0.811, 10.188, 1.24], [6.078, 7.847, 8.7], [0.095, 0.171, 3.572], [0.569, 5.061, 4.102], [8.155, 6.978, 0.436], [5.095, 3.717, 9.417], [2.697, 1.595, 1.052], [9.486, 9.319, 8.766], [5.991, 7.178, 2.693], [8.27, 4.286, 9.862], [9.496, 9.387, 6.181], [4.028, 8.833, 7.461], [5.799, 4.736, 4.179], [7.965, 9.314, 3.829], [5.725, 9.949, 2.435], [2.017, 10.586, 6.152], [7.377, 1.99, 0.652], [9.522, 4.155, 6.966], [8.176, 1.994, 8.314], [2.206, 2.814, 8.642], [0.519, 7.333, 10.134]], "Sn": [[6.591, 3.892, 0.276], [2.094, 0.934, 7.948], [4.92, 5.297, 2.517], [6.978, 5.439, 5.585], [2.079, 3.741, 4.884], [1.801, 6.683, 0.952], [0.467, 1.572, 2.056], [9.44, 4.968, 2.818], [9.567, 5.826, 10.049], [7.724, 8.096, 2.18], [0.127, 0.659, 5.548], [2.45, 8.639, 6.167], [3.711, 2.241, 2.649], [7.779, 8.393, 9.586], [2.948, 10.224, 0.551], [5.816, 8.234, 6.626], [6.301, 10.578, 4.335], [4.428, 8.449, 2.966], [8.513, 0.161, 7.537]], "Zn": [[4.257, 3.005, 7.85], [1.448, 3.522, 10.368], [4.161, 7.9, 9.223], [8.974, 2.385, 10.01], [5.287, 0.028, 8.531], [0.61, 3.498, 7.656], [1.585, 6.78, 4.034], [5.504, 2.904, 5.016], [6.455, 0.259, 0.697], [3.699, 5.594, 6.603], [7.801, 2.512, 2.588], [1.528, 6.215, 8.292], [0.363, 9.313, 10.023]]}}, "run_times": ["melt and quench on the learned potential PET-MAD-S 1.6, 6 runs (98 atoms): 2,135 to 5,301 s each on 16 vCPUs (AMD EPYC, Intel Xeon).", "r²SCAN response to a field in our DFT code, 4 runs (98 atoms): 25 to 30 s each on one H100."]}